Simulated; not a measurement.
{"formula": "Rb3Ac2PaS6", "space_group": "C2/m", "property": "magnetic ground state among collinear orders", "method": {"name": "r²SCAN+rVV10", "program": "dft", "known_error": "On compounds of Ce, Yb and the actinides in our tests, it told rightly whether a magnet has a net moment or is an antiferromagnet in 29 of 41, and gave moments to 30 of 43 that have no magnetic order."}, "notes": ["The moments are spins alone, and a site's is that within a sphere whose radius is about 0.4 of its atom's shortest bond.", "The values with spin–orbit coupling rest on a further run, with no atom moved and the spins started along c. All the others leave it out.", "Few compounds of Pa have been made, so a missing competing phase is likelier than usual.", "A partly filled 5f shell has several states in r²SCAN, and a calculation can end in one that is up to 0.1 eV per atom above the lowest, with another gap and another ranking of the magnetic orders.", "The moments on protactinium are the spins alone, without the orbital moment, which opposes the spin and is usually as large or larger. The real moments on protactinium, and their order, may be quite different, or they may vanish.", "r²SCAN puts the filled 5f levels of protactinium too high and the empty ones too low, which can close a gap.", "r²SCAN+rVV10 can give a metal moments that are too large, or that the real one lacks, and can choose the wrong order."], "caution": "Some of these results are doubtful; see the notes after them.", "structure": {"cell": {"a": 7.489, "b": 12.965, "c": 8.02, "beta": 108.17}, "sites": [["Rb", "2a", 0, 0, 0], ["Rb", "4g", 0, 0.3304, 0], ["Ac", "4h", 0, 0.166, 0.5], ["Pa", "2d", 0, 0.5, 0.5], ["S", "4i", 0.2549, 0, 0.7052], ["S", "8j", 0.225, 0.3426, 0.7043]], "relaxed_in": "r²SCAN+rVV10", "starting_structure": "a calculated one from the Alexandria database"}, "values": {"magnetic_order": "antiferromagnetic", "kind_of_order_is_decided_in_this_method": true, "net_moment_μB_per_formula_unit": 0.0, "site_moments_μB": {"Pa": [1.19, -1.19]}, "with_spin_orbit": {"sizes_of_spin_moments_μB": {"Pa": 1.05}}, "without_it_on_the_same_k_points": {"sizes_of_spin_moments_μB": {"Pa": 1.21}}, "list_of_orders": [{"order": "the ground state's order (spins opposed in 2/3 of the Pa–Pa pairs at 7.49 Å and all at 8.02 Å)", "energy_meV_per_magnetic_atom": -61}, {"order": "spins opposed in 2/3 of the Pa–Pa pairs at 7.49 Å and none at 8.02 Å", "energy_meV_per_magnetic_atom": -61}, {"order": "spins opposed in none of the Pa–Pa pairs at 7.49 Å and all at 8.02 Å", "energy_meV_per_magnetic_atom": -7.6}, {"order": "parallel spins", "energy_meV_per_magnetic_atom": 0}]}, "ground_state": {"method": "r²SCAN+rVV10", "program": "dft", "energy_above_hull_meV_per_atom": 48}, "notes_on_the_results": {"notes": ["By their coarse meshes of k-points, the list's energies can be several meV off.", "Spins are opposed in 2/3 of the Pa–Pa pairs at 7.49 Å and in all at 8.02 Å. The spins form alternating (1 1 −1) layers, 5.6 Å apart. With its spins parallel, the net moment is 1.76 μB per formula unit, which counts the spin outside the spheres too.", "This is the lowest state found from seven collinear starts. The list's distances and energies, per Pa, are from rougher runs with fewer k-points, on the structure relaxed from parallel spins. With the two compared states relaxed and with the full k-points, this state lies 5.2 meV per Pa below parallel spins. The list leaves out further states, from −3.1 up.", "The list's differences are far larger than the final runs', so its states probably have other fillings of the orbitals, and those differences aren't couplings of the spins."]}}